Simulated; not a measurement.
{"formula": "Mg2C3", "space_group": "C2/m", "property": "barrier to an ion's migration", "of": {"ion": "Mg", "charge": 2, "mechanism": "vacancy", "path": "the easiest"}, "method": {"name": "HSE06 in a supercell, on paths from nudged elastic bands in the learned potential PET-MAD", "program": "The DFT code, with UPET 0.3.1 and ASE 3.30 for the paths", "known_error": "In our tests on 21 barriers of charged defects in insulators, nearly all of them vacancies, HSE06 missed the measured one by 0.16 eV on average and was too low in 17, where r²SCAN missed by 0.13 eV."}, "notes": ["The barrier is the least energy, above the lowest form of one isolated vacancy, at which the hops that were found join into an endless path. The energy to make the vacancy, its binding to other defects, and zero-point motion are left out.", "The supercell has 60 atoms and repeats every 9.0 Å, with the crystal's lattice held. The vacancy is made by removing Mg²⁺, against a uniform background charge, so no polaron goes with it. The lattice is r²SCAN's, and HSE06's own could give another barrier. The potential has no notion of charge, so its own energies may be those of another charge.", "The potential's own figures and the size corrections come from structures that the learned potential PET-MAD relaxed and DFT didn't. The potential was trained on r²SCAN, and has no notion of charge.", "Each energy has its own size correction, for the strain between the defect and its periodic copies, which the potential finds in a cell of 300 atoms. By a sum over point charges, the charge's interaction with its copies makes the barrier too high by about 0.8 eV divided by the static permittivity, which wasn't calculated.", "HSE06 samples the supercell's whole zone with one special k-point.", "The limiting hop is that of DFT's path, and needn't be the one that sets the potential's own barrier.", "The search follows a limited number of forms and hops, and can miss a lower path.", "Fixed settings of the search for hops, unless a run says otherwise: BFGS relaxes the defect's forms to 0.015 eV/Å or for 150 steps, whichever comes first. Each hop is first relaxed halfway along, in up to 5 of the roomiest ways past the atoms in between. Only hops that may bear on a barrier, and a few more, get a band, by one of those ways. Another way gets one only if its middle lies below that band's top, so a lower way can be missed. A band starts with 5 to 9 images between its ends, and has springs of 1 eV/Å² and the improved tangent. FIRE moves it to 0.3 eV/Å or for 25 steps, and then, with its top image climbing and looser limits for the others, to 0.04 eV/Å or for 80 steps. A band that passes a resting place is split there. A top image that hasn't settled is then moved on its own, by BFGS. A hop is given up if its ends relax to other places, if over 0.12 eV/Å is left on its top image, or if an atom jumps over 2.2 Å between images. In a larger cell BFGS relaxes each form and saddle to 0.01 eV/Å or for 110 steps, with a saddle kept from moving along its unstable mode, or along its band if none is found. It counts as lost there if its fastest atom's distance to one of its 4 nearest neighbours changes by over 0.3 Å. Any band still running 120 minutes into the search is stopped, and so is any relaxation at 180 minutes.", "Fixed settings of the denser bands in PET-MAD: up to 12 hops that still have no saddle, and may decide the easiest path or the barrier that was asked for, get such bands from two starts, and keep the lower. Those have 7 to 35 images between their ends, whatever number the run has set, and springs of 5 eV/Å². FIRE moves them whole for up to 250 steps, and only then do their top images climb, by BFGS. They are given up 220 minutes into the search, and in this potential the search's other two limits on time are 180 minutes longer than usual.", "Fixed settings of DFT's correction of a hop: it takes up to 10 quasi-Newton steps, which start from the potential's force constants and move no atom over 0.2 Å. They end once the next is predicted to change the energy by under 0.02 eV, or 0.06 after the last that is allowed, and that change is added. A saddle whose first forces reach 0.15 eV/Å (rms) is also tested by a step off it, if any step is left. HSE06 takes its own such steps after the semilocal functional's, from that one's geometry and force constants wherever it has settled the cell.", "The remaining notes are on the crystal's structure and ground state.", "The gap in r²SCAN is typically 20 to 30% too narrow, by our tests."], "caution": "The crystal's structure or ground state is in some doubt; see the notes after the results.", "values": {"barrier_eV": 0.93, "path_crosses_the_crystal": "in the (2 0 −1) plane", "hops_calculated_in_DFT": [{"between": "two Mg sites", "length_Å": 3.03, "saddle_above_the_lowest_form_eV": 0.93}, {"between": "two Mg sites", "length_Å": 3.02, "direction": "along [1 0 −1]", "saddle_above_the_lowest_form_eV": 1.02}, {"between": "two Mg sites", "length_Å": 3.12, "direction": "in the ac plane", "saddle_above_the_lowest_form_eV": 1.06}], "neighbours_of_the_moving_ion": {"at_the_limiting_saddle": "2 C at 2.04 Å and 4 Mg at 2.84 to 2.95 Å", "nearest_other_atom_there": "C at 2.86 Å", "nearest_C_there_had_they_not_moved": "1.73 Å", "nearest_C_when_it_is_on_its_lattice_site": "6 at 2.23 to 2.50 Å"}, "size_correction_in_the_barrier_eV": -0.04, "by_the_learned_potential_alone": {"barrier_eV": 0.88, "energies_along_the_limiting_hop_without_size_correction_eV": [0.0, 0.22, 0.68, 0.98, 0.75, 0.26, 0.01], "limiting_hop_bows_by_Å": 0.0}}, "structure": {"cell": {"a": 4.773, "b": 4.678, "c": 5.012, "beta": 104.31}, "sites": [["Mg", "4i", 0.3083, 0, 0.6984], ["C", "2a", 0, 0, 0], ["C", "4i", 0.1957, 0, 0.2386]], "relaxed_in": "r²SCAN", "starting_structure": "a calculated one from the Materials Cloud three-dimensional crystals database, as copied in the data set Massive Atomic Diversity"}, "ground_state": {"method": "r²SCAN", "program": "dft", "energy_above_hull_meV_per_atom": 112, "magnetic_order": "none"}, "notes_on_the_results": {"notes": ["The path that was followed crosses the crystal along b. With other hops, which only the potential followed here and puts no higher than the limiting one, a path crosses the crystal in the (2 0 −1) plane.", "For comparison, r²SCAN by the DFT code puts the limiting saddle 0.97 eV above the same form of the vacancy, with the same correction for the cell's size, where HSE06 has 0.93.", "On the vacancy as r²SCAN had relaxed it, HSE06 found forces of 0.19 eV/Å (rms), and took 1 step, which moved atoms by up to 0.01 Å. On the saddle as r²SCAN had relaxed it, HSE06 found forces of 0.19 eV/Å (rms), and took 1 step, which moved atoms by up to 0.02 Å.", "Of 6 candidate hops, the potential has a finished band for 5. With no correction for the cell's size, it has the limiting hop's top at 0.98 eV. The lowest hops that this calculation left to the potential are one of 3.12 Å in the ac plane, with its top at 0.31 eV; one of 3.34 Å along ⟨110⟩, at 1.50 eV. Those with no finished band include one of 3.97 Å, whose roughly relaxed middle lies at 3.26 eV.", "HSE06's barrier was sought only for the easiest path. In the semilocal functional, the easiest path takes 0.97 eV, and joining hops into one network in all three directions takes 1.05 eV, by a calculation that rests partly on structures which only the potential relaxed.", "In the supercell the potential has 0.80 eV for the saddle that limits its own easiest path, and on the same structures, with no atom moved, a second potential, PET-OMat, has 0.79 eV.", "The remaining notes are on the crystal's structure and ground state.", "Another structure of this formula, one from the Materials Project in space group Pnnm, lies 53 meV per atom below the crystal."]}, "run_times": {"this_property": ["HSE06 single point, 11 runs: from 7 s (5 atoms, 108 k-points) to 21 s (59 atoms, 1 k-point, charged cell) on 16 vCPUs (AMD EPYC), summing to 3.3 min.", "r²SCAN single point, 9 runs: from 5 s (5 atoms, 108 k-points) to 15 s (59 atoms, 1 k-point, charged cell) on 4 vCPUs (AMD EPYC), summing to 1.7 min.", "The learned potential PET-MAD, relaxations and nudged elastic bands for a vacancy's hops, then single points of the smaller cell in PET-OMat (59 atoms, at least 5 paths, minima and saddles relaxed again with 299 atoms): 4.4 min on 16 vCPUs (AMD EPYC).", "The learned potential PET-MAD, finite-difference Hessian to precondition DFT's steps, 4 runs (59 atoms): 34 to 51 s each on 4 vCPUs, summing to 2.6 min.", "Together these used 2.3 vCPU-hours."]}}